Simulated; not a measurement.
{"formula": "CaCoO3", "space_group": "C2/c", "property": "electric field gradients and quadrupole couplings", "method": {"name": "r²SCAN+U (U = 2.3 eV on Co)", "program": "dft", "known_error": "In our tests on 74 crystals, none a known magnet or with a U, 83 quadrupole couplings lay typically 10% from the measured ones, but small ones can be far off, and in four salts with nearly degenerate d orbitals Fe's Mössbauer splittings were mostly 1.6 to 3 times too large."}, "notes": ["The gradients are for atoms at rest. Vzz is the tensor's principal value of largest size. A coupling is the size of eQVzz/h, for the isotope's tabulated quadrupole moment Q (Stone, IAEA, INDC(NDS)-0833, 2021). A site's number counts its element's sites in the structure's order.", "The remaining notes are on the crystal's structure and ground state.", "r²SCAN+U can choose the wrong magnetic order, or give one to a crystal that really has none."], "caution": "Some of these results are doubtful; see the notes after them.", "values": {"sites": {"Ca": {"Vzz_1e21_V_per_m2": 1.94, "asymmetry": 0.59, "isotope": "43Ca", "quadrupole_coupling_size_MHz": 1.92, "highest_NQR_line_MHz": 0.396}, "Co": {"Vzz_1e21_V_per_m2": 10.0, "asymmetry": 0.08, "Vzz_axis": "towards a neighbouring O", "isotope": "59Co", "quadrupole_coupling_size_MHz": 102, "highest_NQR_line_MHz": 21.9}, "O1": {"Vzz_1e21_V_per_m2": 14.3, "asymmetry": 0.03, "isotope": "17O", "quadrupole_coupling_size_MHz": 8.85, "highest_NQR_line_MHz": 2.65}, "O2": {"Vzz_1e21_V_per_m2": 11.9, "asymmetry": 0.25, "isotope": "17O", "quadrupole_coupling_size_MHz": 7.34, "highest_NQR_line_MHz": 2.17}}}, "structure": {"cell": {"a": 9.147, "b": 5.426, "c": 5.166, "beta": 123.7}, "sites": [["Ca", "4e", 0, 0.2399, 0.25], ["Co", "4c", 0.25, 0.25, 0], ["O", "4e", 0, 0.8136, 0.25], ["O", "8f", 0.225, 0.4395, 0.6958]], "relaxed_in": "r²SCAN+U (U = 2.3 eV on Co)", "starting_structure": "a calculated one from the Alexandria database"}, "ground_state": {"method": "r²SCAN+U", "program": "dft", "energy_above_hull_meV_per_atom": 115, "magnetic_order": "antiferromagnetic", "kind_of_order_is_decided_in_this_method": false}, "notes_on_the_results": {"notes": ["Among the atoms of Co, Vzz lies along 2 different directions.", "By Löwdin's projections, Co's d orbitals hold 6.95 electrons, and dxy + dx²−y² − (dxz + dyz)/2 − dz² is +0.62, with z along the axis of Vzz. These counts move charge from anions to cations, so they compare only between sites with like neighbours, and to about 0.03 electron. A positive imbalance makes Vzz more positive, but uneven p orbitals, which aren't counted, often outweigh it.", "At Ca, O1 and O2, a coarser mesh of k-points may change the gradient by up to a quarter, or by 0.04 × 10²¹ V/m² where it is small.", "The gradients are those of the magnetic state, whose order, uneven filling of the orbitals or slight distortion can give a site a gradient or an asymmetry that the structure's symmetry forbids. Where it makes a site's atoms differ, the largest is given. Vzz runs from +9.4 to +11.9 at O2. An NQR line leaves out the hyperfine field of that order, which would split it.", "The remaining notes are on the crystal's structure and ground state.", "Another structure of this formula, one from Alexandria in space group P-1, lies 14 meV per atom below the crystal.", "The magnetic order is undecided, since the lowest states are too close to rank with confidence.", "In its magnetic order, a distortion shifts atoms by up to 0.06 Å, which is averaged out in the structure that is given.", "The electrons with a U may settle in several states, and this is the lowest that a search found in this cell.", "The crystal comes out as a metal with its U, which suits insulators: a U favours moments, and an order of charges or orbitals that would open a gap can be missed."]}, "run_times": {"this_property": ["r²SCAN+U single point with electric field gradients, 2 runs (40 atoms, spin-polarised): 73 s (120 k-points) and 2.1 min (240 k-points) on 16 vCPUs (Intel Xeon).", "r²SCAN+U single point (40 atoms, 240 k-points, spin-polarised): 2.4 min on 16 vCPUs (Intel Xeon).", "Together these used 91 vCPU-minutes."]}}